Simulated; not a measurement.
{"formula": "Pd5PtCu2", "space_group": "Pbam", "property": "plasma frequency and Fermi velocity", "method": {"name": "r²SCAN", "program": "The DFT code and BoltzTraP2 26.3.1", "known_error": "In our tests on 28 metals, its plasma frequencies missed the measured ones by 13% in the median and were mostly too high, most of all in the magnets Fe and FeSn, at 1.7 and 2.6 times the measured."}, "notes": ["BoltzTraP2 interpolated the bands from 15345 irreducible k-points. The sums over the Fermi surface are at 300 K, without spin–orbit coupling. The plasma frequency is Drude's, unscreened. All electrons are taken to have one mean free path λ, which isn't calculated. Correlations that make electrons heavier are left out."], "values": {"plasma_frequency_eV": 5.51, "rms_fermi_velocity_1e5_m_per_s": 3.96, "resistivity_times_mean_free_path_1e-16_ohm_m2": 7.74, "lowest_plasma_frequency_eV": 5.33, "highest_plasma_frequency_eV": 5.63, "resistivity_times_mean_free_path_along_best_axis_1e-16_ohm_m2": 7.51, "resistivity_times_mean_free_path_along_worst_axis_1e-16_ohm_m2": 8.15}, "structure": {"cell": {"a": 5.429, "b": 10.849, "c": 3.848}, "sites": [["Pd", "2a", 0, 0, 0], ["Pd", "4g", 0.0048, 0.2503, 0], ["Pd", "4h", 0.2471, 0.6247, 0.5], ["Pt", "2c", 0, 0.5, 0], ["Cu", "4h", 0.2482, 0.8753, 0.5]], "relaxed_in": "r²SCAN", "starting_structure": "a calculated one from the Alexandria database"}, "ground_state": {"method": "r²SCAN", "program": "dft", "energy_above_hull_meV_per_atom": 2, "magnetic_order": "none"}, "notes_on_the_results": {"notes": ["The plasma frequency is 5.63 eV along a, 5.56 along b and 5.33 along c, with a root mean square of 5.51. On their own k-mesh, these sums have 1.05 states per eV and atom at the Fermi level.", "The resistivity times λ is 7.51 × 10⁻¹⁶ Ω m² along a, 7.59 along b and 8.15 along c, with a harmonic mean of 7.74."]}, "run_times": {"this_property": ["r²SCAN single point with band energies, 61 runs (16 atoms, 210 k-points): from 17 s (bands at 70 k-points) to 97 s (bands at 456 k-points) on 16 vCPUs, summing to 45 min.", "BoltzTraP2, band interpolation and Boltzmann transport, 5 runs (16 atoms, 14 bands): from 7 s (70 irreducible k-points) to 55 s (2,736 irreducible k-points) on 4 vCPUs (AMD EPYC), summing to 95 s.", "BoltzTraP2, band interpolation and Boltzmann transport, 2 runs (16 atoms, 14 bands): 3.1 min (7,407 irreducible k-points) and 17 min (15,345 irreducible k-points) on 32 vCPUs.", "Together these used 23 vCPU-hours."]}}